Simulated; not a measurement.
{"formula": "SbO(AsO4)", "space_group": "P2_12_12_1", "property": "point defect", "of": {"defect": "interstitial H"}, "method": {"name": "HSE06 supercell at one k-point, with the atoms held where r²SCAN left them after a search in PBEsol, and corrected for its size", "program": "VASP 6.6.1, with our DFT code for the band gap and the permittivities, and pydefect 0.10.1 for the correction", "known_error": "This sort of defect wasn't checked systematically, but donors' levels deeper than 0.1 eV were 0.3 eV from measured ones on average, and anion vacancies' 0.5 eV."}, "notes": ["Charges from +1 to −1 were calculated, in a supercell of 56 atoms whose images lie 9.8 Å apart. There, at one mean-value k-point, away from Γ, VASP relaxed twelve defect structures with PBEsol, and then, with r²SCAN, the best at each charge that the defect held. A relaxation stops, often at its first step in the second functional, once it is predicted to gain under 4 meV more in the first or 8 meV in the second, and that gain is counted. One that runs out of steps may have up to 50 meV left. The size correction (after Kumagai and Oba) uses a static permittivity of 6.5 to 8.4 by axis.", "Only its likeliest places were calculated, so a lower one may have been missed. Only the nearest neighbours are listed, so longer bonds may be left out.", "The remaining notes are on the crystal's structure and ground state.", "The gap in r²SCAN is typically 20 to 30% too narrow, by our tests."], "caution": "Some of these results are doubtful; see the notes after them.", "values": {"host_band_gap_eV": 3.97, "stable_charges": [1, 0], "further_charges_may_be_stable": true, "transition_levels": [{"charges": "+1/0", "above_valence_band_eV": null, "below_conduction_band_eV": null}]}, "structure": {"cell": {"a": 4.923, "b": 8.789, "c": 9.215}, "sites": [["Sb", "4a", 0.1171, 0.152, 0.3972], ["As", "4a", 0.1069, 0.5291, 0.7879], ["O", "4a", 0.0503, 0.5011, 0.9675], ["O", "4a", 0.0797, 0.8243, 0.0283], ["O", "4a", 0.1778, 0.6123, 0.2454], ["O", "4a", 0.1869, 0.0201, 0.8061], ["O", "4a", 0.2226, 0.706, 0.7494]], "relaxed_in": "r²SCAN", "starting_structure": "a calculated one from the Materials Project"}, "ground_state": {"method": "r²SCAN", "program": "our DFT code", "energy_above_hull_meV_per_atom": 0, "magnetic_order": "none"}, "notes_on_the_results": {"notes": ["VASP then ran HSE06 on two of the defect's structures and on the perfect cell, with the atoms held. Those are the states that were stable in r²SCAN or might become so, and the hybrid hasn't tested any other charge. The valence-band top is the perfect cell's highest level, moved by r²SCAN's step from its k-point to the true top, and the gap of 4.0 eV is HSE06's by our DFT code. These values leave out spin–orbit coupling, which hardly changes the ground state's gap.", "As the Fermi level rises through the gap, the defect's charge goes from +1 to 0. (+1/0) isn't settled: at a charge of 0, the study in r²SCAN, with self-interaction taken out, traps its electron, and the hybrid binds it less than that study does, and by under 0.6 eV if at all, on a structure from that study. It isn't known whether the defect can turn negative.", "Counting from the valence-band top, the study from r²SCAN's energies, in the same gap, has (+1/0) at 3.64 eV. That study's energy at a charge of 0 isn't plain r²SCAN's, whose self-interaction tends to spread a carrier. The trapped electron's energy is taken from its orbital, as calculated in the same structure without that carrier. Not all of that study's levels are settled.", "At a charge of +1, it has 1 O at 0.99 Å.", "With self-interaction taken out, the study in r²SCAN traps an electron 0.33 eV from the conduction-band bottom, at a charge of 0. Methods can differ by half an eV or more on such a carrier, even on one structure.", "These further numbers aren't settled. A state at a charge of 0 isn't counted, since a carrier is bound less than in r²SCAN with its self-interaction taken out. If it is counted, then by HSE06's own states, at +1 and 0, (+1/0) lies 0.15 eV inside the conduction band.", "No starting structure put a second electron into the first one's distortion, so a state with two may lie lower than any here, which would deepen its level or add one.", "HSE06 often makes so wide a gap too narrow, by a few tenths of an eV or, in the widest, by over 2 eV, so levels may lie further from one edge or both than is given, and one just inside the true gap may be missed.", "The remaining notes are on the crystal's structure and ground state.", "Only estimates put some other structures of this formula higher, so one may still be lower. They rest partly on a stored DFT result in our DFT code's r²SCAN+rVV10, shifted by a fit to the scale of our DFT code's r²SCAN, and partly on a structure that a learned potential relaxed, and DFT didn't."]}, "run_times": {"this_property": ["Our DFT code, r²SCAN single point (28 atoms, 24 k-points): 16 s on 4 vCPUs (AMD EPYC).", "Our DFT code, HSE06 single point with band energies (28 atoms, 45 k-points, bands at 1 k-point): 3.5 min on 16 vCPUs (AMD EPYC).", "Our DFT code, r²SCAN single point with band energies (28 atoms, 54 k-points, bands at 4 k-points): 37 s on 4 vCPUs (AMD EPYC).", "Our DFT code, r²SCAN DFPT Γ-point phonons, permittivity and Born charges with their ground state (28 atoms, 54 k-points, further k-points of its own for the field's response): 2.5 min on 16 vCPUs (AMD EPYC).", "pydefect, finite-size charge corrections, 20 runs: 2 to 4 s each on 4 vCPUs (AMD EPYC), summing to 63 s.", "Its runs, timed or not, include those on the perfect crystal, and the semilocal search for the defect's structures."]}}